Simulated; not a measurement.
{"formula": "EuNiH3", "space_group": "Pm-3m", "property": "electric field gradients and quadrupole couplings", "method": {"name": "r²SCAN", "program": "dft", "known_error": "In our tests on 74 crystals, none a known magnet or with a U, 83 quadrupole couplings lay typically 10% from the measured ones, but small ones can be far off, and in four salts with nearly degenerate d orbitals Fe's Mössbauer splittings were mostly 1.6 to 3 times too large."}, "notes": ["The gradients are for atoms at rest. Vzz is the tensor's principal value of largest size. A coupling is the size of eQVzz/h, for the isotope's tabulated quadrupole moment Q (Stone, IAEA, INDC(NDS)-0833, 2021).", "Spin–orbit coupling is left out, which can move the gradients at and beside Eu. In our tests it moved some heavy elements' by next to nothing, and Bi's in Bi₂Se₃ by over half.", "The gradients are those of the magnetic state, whose order, uneven filling of the orbitals or slight distortion can give a site a gradient or an asymmetry that the structure's symmetry forbids. Where it makes a site's atoms differ, the largest is given. An NQR line leaves out the hyperfine field of that order, which would split it.", "Our tests had no ²H.", "The remaining notes are on the crystal's structure and ground state.", "r²SCAN puts Eu's filled 4f levels too high, which narrows the gap of a compound of divalent Eu or closes it, and its volume can be 5% too small.", "r²SCAN can choose the wrong magnetic order in a metal."], "structure": {"cell": {"a": 3.606}, "sites": [["Eu", "1a", 0, 0, 0], ["Ni", "1b", 0.5, 0.5, 0.5], ["H", "3c", 0, 0.5, 0.5]], "relaxed_in": "r²SCAN", "starting_structure": "a calculated one from the Open Quantum Materials Database"}, "values": {"sites": {"Eu": {"Vzz_1e21_V_per_m2": 0.0}, "Ni": {"Vzz_1e21_V_per_m2": 0.0}, "H": {"Vzz_1e21_V_per_m2": 0.21, "asymmetry": 0.0, "Vzz_axis": "along ⟨100⟩ (towards a neighbouring Ni)", "isotope": "2H", "quadrupole_coupling_size_MHz": 0.015, "highest_NQR_line_MHz": 0.011}}}, "ground_state": {"method": "r²SCAN", "program": "dft", "energy_above_hull_meV_per_atom": 20, "magnetic_order": "ferromagnetic"}, "notes_on_the_results": {"notes": ["Among the atoms of H, Vzz lies along 3 different directions."]}, "run_times": {"this_property": ["r²SCAN single point with electric field gradients, 2 runs (5 atoms, spin-polarised): 33 s (4,000 k-points) and 57 s (8,788 k-points) on 4 vCPUs (Intel Xeon)."]}}